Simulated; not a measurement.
{"formula": "CrNi7", "space_group": "Fm-3m", "property": "plasma frequency and Fermi velocity", "method": {"name": "r²SCAN", "program": "The DFT code and BoltzTraP2 26.3.1", "known_error": "In our tests on 28 metals, its plasma frequencies missed the measured ones by 13% in the median and were mostly too high, most of all in the magnets Fe and FeSn, at 1.7 and 2.6 times the measured."}, "notes": ["BoltzTraP2 interpolated the bands from 511 irreducible k-points. The sums over the Fermi surface are at 300 K, without spin–orbit coupling. The plasma frequency is Drude's, unscreened. All electrons are taken to have one mean free path λ, which isn't calculated. Correlations that make electrons heavier are left out.", "These are the figures of the magnetic order that is given, and can change much with that order.", "The remaining notes are on the crystal's structure and ground state.", "r²SCAN puts the magnetic metals Cr, Fe and Co too low in energy beside many of their compounds, so one that has been made can seem unstable, most of all where that element is among its competing phases.", "r²SCAN can give a metal moments that are too large, or that the real one lacks, and can choose the wrong order."], "structure": {"cell": {"a": 7.018}, "sites": [["Cr", "4a", 0, 0, 0], ["Ni", "4b", 0.5, 0.5, 0.5], ["Ni", "24d", 0, 0.25, 0.25]], "relaxed_in": "r²SCAN", "starting_structure": "a calculated one from the Alexandria database"}, "values": {"plasma_frequency_eV": 4.88, "rms_fermi_velocity_1e5_m_per_s": 2.78, "resistivity_times_mean_free_path_1e-16_ohm_m2": 6.27, "spin_polarisation_of_current_percent": -2}, "ground_state": {"method": "r²SCAN", "program": "dft", "energy_above_hull_meV_per_atom": 37, "magnetic_order": "ferromagnetic"}, "notes_on_the_results": {"notes": ["The mean plasma frequency is 3.41 eV for the majority spin and 3.49 eV for the minority spin, which add in squares. In these sums the two spins have 0.47 and 0.80 states per eV and atom, with root-mean-square velocities of 3.21 and 2.50 × 10⁵ m/s. With one relaxation time, the current's spin polarisation is 2%, in favour of the minority spin."]}, "run_times": {"this_property": ["r²SCAN single point with band energies, 2 runs (8 atoms, 1,024 k-points, spin-polarised): 26 s (bands at 45 k-points) and 31 s (bands at 84 k-points) on 4 vCPUs (Intel Xeon).", "r²SCAN single point with band energies, 6 runs (8 atoms, 1,024 k-points, spin-polarised): from 13 s (bands at 255 k-points) to 27 s (bands at 320 k-points) on 16 vCPUs (AMD EPYC), summing to 1.7 min.", "BoltzTraP2, band interpolation and Boltzmann transport, 4 runs (8 atoms, 23 bands): from 14 s (84 irreducible k-points) to 24 s (511 irreducible k-points) on 4 vCPUs (Intel Xeon), summing to 76 s.", "Together these used 36 vCPU-minutes."]}}